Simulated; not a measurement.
{"formula": "Ag3Zn5", "space_group": "Cmmm", "property": "surface energy and work function", "of": {"face": "(1 1 0)", "terminations": ["2 Zn, with Zn at 1.17 Å beneath it as cut", "Zn, with Ag at 0.16 Å beneath it as cut"]}, "method": {"name": "r²SCAN on a slab", "program": "dft"}, "notes": ["The cut breaks 29.4 Zn–Zn (2.63 to 3.12 Å), 25.2 Ag–Zn (2.70 to 3.12 Å) and 4.2 Ag–Ag (3.12 Å) bonds per nm², for the two new faces together.", "The slab's two sides differ, so its energy and stress are their means, and any pair of numbers is in the order of the terminations.", "The slab is bare and stoichiometric. A learned potential (PET-OMat) chose its cut and starting positions, from which r²SCAN relaxed it, with its middle held."], "caution": "Some of these results are doubtful; see the notes after them.", "structure": {"cell": {"a": 6.235, "b": 8.833, "c": 4.404}, "sites": [["Ag", "2a", 0, 0, 0], ["Ag", "4j", 0, 0.2391, 0.5], ["Zn", "2b", 0.5, 0, 0], ["Zn", "4e", 0.25, 0.25, 0], ["Zn", "4h", 0.2697, 0, 0.5]], "relaxed_in": "r²SCAN", "starting_structure": "a calculated one from the Alexandria database", "slab": {"atoms": 24, "thickness_A": 15.3, "surface_cell": {"a": 4.4, "b": 5.41, "gamma": 90.0}}}, "values": {"mean_surface_energy_J_per_m2": null, "work_function_eV": null}, "ground_state": {"method": "r²SCAN", "program": "dft", "energy_above_hull_meV_per_atom": 32, "magnetic_order": "none"}, "notes_on_the_results": {"notes": ["More than 3.5 Å below the face, neighbouring atoms move 0.7 Å against each other as the slab relaxes, so it may no longer be a piece of this crystal. So its figures are unreliable, and none is given as a value."], "on_the_method": {"known_error": "None applies, since it gives no value."}}, "run_times": {"this_property": ["The learned potential PET-OMat, first guess at the structure, which DFT may not use (8 atoms): 7 s on 4 vCPUs (AMD EPYC).", "The learned potential PET-OMat, screening and relaxations of candidate slabs, 3 runs (at most 112 atoms): from 41 s (1 face) to 6.0 min (12 faces) on 16 vCPUs, summing to 7.7 min.", "r²SCAN relaxation in a fixed cell, 5 runs (cell with vacuum): from 19 s (24 atoms, 54 k-points, 5 steps) to 3.5 min (48 atoms, 35 k-points, 7 steps) on 16 vCPUs, summing to 7.6 min.", "r²SCAN single point, 9 runs: from 17 s (8 atoms, 1,755 k-points) to 2.4 min (48 atoms, 70 k-points, cell with vacuum) on 16 vCPUs (Intel Xeon), summing to 8.1 min.", "Together these used 6.2 vCPU-hours.", "These runs were for 5 cuts of its faces together."]}}